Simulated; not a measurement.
{"property": "binding energies and charge levels of a defect pair", "host": "zinc-blende InP", "formula": "InP", "space_group": "F-43m", "defect": "Cd on a site of In next to a vacancy of In", "symbol": "Cd_In–v_In", "method": "The defects' values and the gaps are calculated by DFT, and not measured. The main ones are the hybrid HSE06's, with r²SCAN's beside them where those were obtained. The program is the DFT code (and for some runs version 0.2.0), a plane-wave PAW code, at 420 eV, with one mean-value k-point in each supercell. In every functional the cell is held at r²SCAN's lattice, and the host's sites and the distances between them are r²SCAN's. At each charge r²SCAN relaxed many starts in the small cell (sites, bonds made or broken, spins and random moves), and the best of those in the main cell. HSE06 then relaxed the best few at the charges that might be stable, with further starts where a carrier might settle on one atom. In the main cell the lowest states' energies add r²SCAN's change from that k-point to a 2×2×2 mesh. Charged cells have Kumagai and Oba's correction (Phys. Rev. B 89, 195205), by our own code, with the static permittivity. Band edges are the perfect crystal's in the same functional, a hybrid's from a coarse mesh plus r²SCAN's change to a fine one, and they aren't shifted to the measured gap. As a check of the size, r²SCAN's lowest structures were relaxed again in the large cell. There is no spin–orbit coupling, dispersion term or vibrational energy. Each run's spin is collinear and fixed. Open shells with no net spin were tried only on dangling bonds in a covalent crystal, or where some moments had turned over by themselves. Holes on separate anions were mostly tried only with parallel spins, so their net spin is undecided.", "known_error": "Against 60 measured levels of pairs, most of them in Si and none a deep one in an oxide, this method's HSE06 missed by 0.09 eV on average and by at most 0.42, so close levels or spins may be in the wrong order, and 14 of the 60 came out metastable or at or beyond a band's edge. Against 18 measured binding energies HSE06 missed by 0.21 eV on average and by at most 0.74, nearly always binding too strongly. Other functionals' values weren't checked against measurements. Levels in wide-gap oxides and nitrides are probably less sure, since they move with the share of exact exchange. The large cell moved about 95% of r²SCAN's levels and bindings by 0.09 eV or less, though it tends to move a layered host's further. Searching 61 defects again, with three times the random moves, found a lower state in HSE06 for 5 of them, by 0.2 to 0.5 eV, and at 7 of 183 stable charges.", "definitions": "The two parts are nearest neighbours of their kinds of site, and an interstitial lies beside its partner or on an atom beside it. A binding energy is the separate parts' energy less the pair's, so it's positive where they attract. At a fixed charge the parts share it in the cheapest way that their counted states allow, which may leave a hole (h⁺) or an electron (e⁻) to the crystal. At a given Fermi level each has its own stable charge, and electrons come and go at that level. A neutral defect is the lowest of its neutral state and its charged ones with their carriers given to the crystal, at the band's edge or self-trapped. Each charge has the lowest sites, shape and spin that were found for it, so a level may join states on unlike sites. Levels are thermodynamic. Stable charges, structures and unlabelled values are HSE06's. A level at or just beyond an edge is of a localised state, and may lie inside the real gap, above all where HSE06's is too narrow. Another functional's values are for the same charges, from its own valence band, and may lie outside its own gap. They're left out where no such state was obtained in it, or its lowest isn't counted. A state isn't counted if a carrier has over 30% of its weight spread on the far half of the atoms, so shallow, hydrogen-like levels are missing, and such a donor or acceptor shows as charged across the gap. Nor is one in which the host breaks down at an extreme charge, by joining its anions with more holes than the parts bring or by further atoms leaving their sites, though most that have a milder charge's shape do count, as do most pairs with v_O at +2. Such states weren't searched in full. A state's energy is its cell's less the perfect cell's, with its electrons exchanged at the valence band's top and no reservoir for its atoms. Its nearest atoms are in Å from its middle. An atom's moment is the spin in its share of the cell, which can be a neighbour's dangling bond's. A small v is a vacancy.", "notes_with_values_in_HSE06_unless_they_name_another_method": ["Some of these results are doubtful; see the notes after them."], "band_gap_eV": {"HSE06": 1.35, "r2SCAN": 1.03}, "binding_energies": {"at_fixed_charge": [{"reaction": "Cd_In(-1) + v_In(0) + h⁺ → Cd_In–v_In(0)", "doubt": "Undecided, since in HSE06 it would move by -1.3 eV with the rearranged states that aren't counted.", "binding_eV": {"HSE06": 2.06}}, {"reaction": "Cd_In(-1) + v_In(-2) → Cd_In–v_In(-3)", "binding_eV": {"HSE06": -0.36, "r2SCAN": -0.33, "r2SCAN_in_the_large_cell": -0.34}}], "by_fermi_level_in_HSE06": [{"fermi_level": "the valence band's top", "reaction": "Cd_In(-1) + v_In(0) → Cd_In–v_In(0) + e⁻", "doubt": "Undecided, since in HSE06 it would move by -1.3 eV with the rearranged states that aren't counted.", "binding_eV": {"HSE06": 2.06}}, {"fermi_level": "mid-gap", "reaction": "Cd_In(-1) + v_In(-2) → Cd_In–v_In(0) + 3 e⁻", "doubt": "Undecided, since in HSE06 it would move by -0.5 eV with the rearranged states that aren't counted.", "binding_eV": {"HSE06": 1.3}}, {"fermi_level": "the conduction band's bottom", "reaction": "Cd_In(-1) + v_In(-3) → Cd_In–v_In(-3) + e⁻", "binding_eV": {"HSE06": -0.75}}], "between_neutral_defects_in_HSE06": {"binding_eV": {"HSE06": 2.06}, "with_their_carriers_in_the_crystal": ["Cd_In(-1)"]}}, "stable_charges_in_HSE06": [0, -3], "charge_transition_levels": [{"transition": "(0/-3)", "above_valence_band_eV": {"HSE06": 1.23, "r2SCAN": 0.93, "r2SCAN_in_the_large_cell": 0.94}, "below_conduction_band_in_HSE06_eV": 0.12}], "levels_of_metastable_charges_between": [{"transition": "(-1/-2)", "above_valence_band_eV": {"HSE06": 0.91, "r2SCAN": 0.65}, "below_conduction_band_in_HSE06_eV": 0.44}, {"transition": "(-2/-3)", "above_valence_band_eV": {"HSE06": 1.08, "r2SCAN": 0.76}, "below_conduction_band_in_HSE06_eV": 0.27}], "levels_at_or_just_beyond_an_edge_in_HSE06": [{"transition": "(-3/-4)", "above_valence_band_eV": {"HSE06": 1.45, "r2SCAN": 1.19, "r2SCAN_in_the_large_cell": 1.18}, "below_conduction_band_in_HSE06_eV": -0.1}], "parts_alone": {"Cd_In": {"stable_charges_in_HSE06": [-1], "charge_transition_levels": []}, "v_In": {"stable_charges_in_HSE06": [0, -1, -2, -3], "charge_transition_levels": [{"transition": "(0/-1)", "above_valence_band_eV": {"HSE06": 0.62, "r2SCAN": 0.32, "r2SCAN_in_the_large_cell": 0.33}, "below_conduction_band_in_HSE06_eV": 0.73}, {"transition": "(-1/-2)", "above_valence_band_eV": {"HSE06": 0.64, "r2SCAN": 0.45, "r2SCAN_in_the_large_cell": 0.46}, "below_conduction_band_in_HSE06_eV": 0.71}, {"transition": "(-2/-3)", "above_valence_band_eV": {"HSE06": 0.96, "r2SCAN": 0.7, "r2SCAN_in_the_large_cell": 0.69}, "below_conduction_band_in_HSE06_eV": 0.39}]}}, "states": [{"method": "HSE06, with r²SCAN's change to the finer mesh in its energy", "charge": 0, "stable_for_fermi_levels_eV": [0.0, 1.23], "net_spin_μB": 0, "structure": "One P lies between the sites, with 3 P at 2.25 to 2.26 Å. One Cd lies 0.37 Å from a 4-fold site of In, with 3 P at 2.50 to 2.51 Å. A 4-fold site of P is empty, 3.88 Å from the P and 2.92 Å from the Cd. A 4-fold site of In is empty, 1.33 Å from the P and 4.51 Å from the Cd. The two empty sites are 2.56 Å apart. Those two atoms are 5.62 Å apart. Of the host's other atoms, these have drawn together: In–In from 4.18 to 3.14 Å.", "energy_eV": {"HSE06": 2949.578}, "of_which_Kumagai_Oba_correction_eV": 0, "nearest_atoms": ["P 0.91 1.74 -1.74", "Cd 0.30 -2.21 2.21", "In -2.77 -1.65 -0.57", "In -2.77 0.57 1.65", "P 1.56 -0.32 -2.38", "P 1.56 2.38 0.33", "P -1.16 2.37 -2.37", "P -1.42 -3.49 3.49", "P 1.61 -3.46 0.48", "P 1.61 -0.48 3.45", "In 0.16 3.95 -3.95", "In 3.13 3.97 -1.00", "In 3.13 1.00 -3.97"]}, {"method": "HSE06, with r²SCAN's change to the finer mesh in its energy", "charge": -1, "stable_for_fermi_levels_eV": null, "net_spin_μB": 1, "structure": "One P lies between the sites, with 3 P at 2.33 to 2.36 Å. One Cd lies 0.37 Å from a 4-fold site of In, with 3 P at 2.51 Å. A 4-fold site of P is empty, 3.56 Å from the P and 2.93 Å from the Cd. A 4-fold site of In is empty, 1.00 Å from the P and 4.50 Å from the Cd. The two empty sites are 2.56 Å apart. Those two atoms are 5.32 Å apart. Of the host's other atoms, these have drawn together: In–In from 4.18 to 3.14 Å. Its largest moments, in μB, are 0.28 on P, 0.17 on P, 0.15 on P and 0.15 on P.", "energy_eV": {"HSE06": 2951.278}, "of_which_Kumagai_Oba_correction_eV": 0.143}, {"method": "HSE06, with r²SCAN's change to the finer mesh in its energy", "charge": -2, "stable_for_fermi_levels_eV": null, "net_spin_μB": 0, "structure": "One P lies between the sites, with 1 P at 2.33 Å and 2 In at 2.67 Å. One Cd lies 0.45 Å from a 4-fold site of In, with 3 P at 2.50 to 2.52 Å. A 4-fold site of In is empty, 1.50 Å from the P and 4.51 Å from the Cd. A 4-fold site of P is empty, 1.32 Å from the P and 3.00 Å from the Cd. The two empty sites are 2.56 Å apart. Those two atoms are 4.04 Å apart.", "energy_eV": {"HSE06": 2952.187}, "of_which_Kumagai_Oba_correction_eV": 0.473}, {"method": "HSE06, with r²SCAN's change to the finer mesh in its energy", "charge": -3, "stable_for_fermi_levels_eV": [1.23, 1.35], "net_spin_μB": 1, "structure": "One Cd lies on a 4-fold site of In, with 4 P at 2.55 to 2.60 Å. A 4-fold site of In is empty, 4.17 Å from the Cd. Its largest moments, in μB, are 0.77 on P.", "energy_eV": {"HSE06": 2953.266}, "of_which_Kumagai_Oba_correction_eV": 0.963, "nearest_atoms": ["Cd -1.47 0.05 1.47", "P 2.76 -1.39 -2.77", "P 0.14 1.26 -2.77", "P 2.77 1.27 -0.13", "P -2.96 1.47 -0.04", "P 0.03 1.47 2.96", "P -0.08 -1.59 0.07", "P -2.94 -1.52 2.94"], "next_state_found": {"method": "HSE06", "higher_by_eV": {"HSE06": 0.32}, "net_spin_μB": 1, "structure": "One Cd lies on a 4-fold site of In, with 4 P at 2.52 to 2.62 Å. A 4-fold site of In is empty, 4.01 Å from the Cd. Its largest moments, in μB, are 0.76 on P."}}, {"method": "HSE06, with r²SCAN's change to the finer mesh in its energy", "charge": -4, "stable_for_fermi_levels_eV": null, "net_spin_μB": 0, "structure": "One Cd lies on a 4-fold site of In, with 4 P at 2.53 to 2.61 Å. A 4-fold site of In is empty, 3.99 Å from the Cd.", "energy_eV": {"HSE06": 2954.715}, "of_which_Kumagai_Oba_correction_eV": 1.632}], "search": {"charges_tried": [-6, -5, -4, -3, -2, -1, 0, 1, 2], "r2SCAN_relaxations_in_the_small_cell": 440, "r2SCAN_relaxations_in_the_main_cell": 84, "HSE06_relaxations": 21}, "host_crystal": {"lattice": "relaxed in r²SCAN", "primitive_cell_Å": ["2.9536 -2.9536 0.0000", "-2.9536 0.0000 -2.9536", "2.9536 2.9536 0.0000"], "atoms_Å": ["In 0.0000 0.0000 0.0000", "P 1.4768 -1.4768 -1.4768"], "static_permittivity_in_r2SCAN_xx_yy_zz": [12.7, 12.7, 12.7], "supercells": {"small": {"atoms": 64, "nearest_image_Å": 11.8}, "main": {"atoms": 216, "nearest_image_Å": 17.7, "matrix": [[-3, -6, -3], [-3, 0, 3], [-3, 0, -3]], "k_point": [0.23, -0.23, -0.25]}, "large": {"atoms": 512, "nearest_image_Å": 23.6}}}, "notes_on_the_results": {"notes_with_values_in_HSE06_unless_they_name_another_method": ["Cd_In–v_In(0) is metastable: in r²SCAN the same atoms are 0.77 eV lower as another defect, which isn't counted and wasn't itself searched. There: One P lies on a 4-fold site of In, with 3 P at 2.27 to 2.28 Å. One Cd lies 0.33 Å from a 4-fold site of In, with 3 P at 2.50 to 2.51 Å. A 4-fold site of P is empty, 2.62 Å from the P and 2.88 Å from the Cd. Those two atoms are 4.51 Å apart. Of the host's other atoms, these have drawn together: In–In from 4.18 to 3.10 Å.", "Cd_In–v_In(0) has more of the host's atoms off their sites than at -4, so its further carriers may be held by the rearranged host as much as by the defect.", "In r²SCAN, at some Fermi levels, the atoms of Cd_In–v_In are lower as another defect of charge +2, which isn't counted. There: One P lies on a 4-fold site of In, with 3 P at 2.27 to 2.28 Å. One Cd lies 0.45 Å from a 4-fold site of In, with 3 P at 2.49 Å. A 4-fold site of P is empty, 2.57 Å from the P and 3.00 Å from the Cd. Those two atoms are 4.57 Å apart.", "v_In(0) is metastable: in r²SCAN the same atoms are 0.75 eV lower as another defect, which isn't counted and wasn't itself searched. There: One P lies on a 4-fold site of In, with 3 P at 2.27 to 2.28 Å. A 4-fold site of P is empty, 2.61 Å from the P. Of the host's other atoms, these have drawn together: In–In from 4.18 to 3.20 Å and In–In from 4.18 to 3.20 Å. Its largest moments, in μB, are 0.21 on In and 0.21 on In.", "v_In(0) has more of the host's atoms off their sites than at -3, so its further carriers may be held by the rearranged host as much as by the defect.", "v_In(-1) has another spin within 0.1 eV, so its spin is undecided.", "In r²SCAN, at some Fermi levels, the atoms of v_In are lower as another defect of charge +1, which isn't counted. There: One P lies on a 4-fold site of In, with 3 P at 2.27 Å. A 4-fold site of P is empty, 2.64 Å from the P.", "v_In(+1) has a state in which atoms of the host have joined or left their sites to take the further holes, which isn't counted. It would lie under the less positive charges for a Fermi level below 0.85 eV."]}, "run_times": ["search of many r²SCAN relaxations, four at a time, in the small cell, 14 runs (63 to 64 atoms): 728 to 3,160 s each on 16 vCPUs (AMD EPYC, Intel Xeon).", "r²SCAN relaxation, in the main cell, 86 runs: 4 to 18 s each on one H100.", "HSE06 band edges, in the primitive cell (2 atoms): 10 s on 32 vCPUs (AMD EPYC).", "r²SCAN band edges, in the primitive cell, 2 runs (2 atoms): 5 to 24 s each on 32 vCPUs (AMD EPYC).", "HSE06 relaxation, in the main cell, 22 runs: 12 to 100 s each on one H100.", "r²SCAN single point, in the main cell on 2×2×2 k-points, 24 runs: 8 to 35 s each on one H100.", "r²SCAN single point, in the main cell, 9 runs: 4 to 7 s each on one H100.", "r²SCAN relaxation, in the large cell, 4 runs: 12 to 37 s each on one H100."]}